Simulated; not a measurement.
{"formula": "Mg2CuAg", "space_group": "P4/mmm", "property": "plasma frequency and Fermi velocity", "method": {"name": "r²SCAN", "program": "The DFT code and BoltzTraP2 26.3.1", "known_error": "In our tests on 28 metals, its plasma frequencies missed the measured ones by 13% in the median and were mostly too high, most of all in the magnets Fe and FeSn, at 1.7 and 2.6 times the measured."}, "notes": ["BoltzTraP2 interpolated the bands from 288 irreducible k-points. The sums over the Fermi surface are at 300 K, without spin–orbit coupling. The plasma frequency is Drude's, unscreened. All electrons are taken to have one mean free path λ, which isn't calculated. Correlations that make electrons heavier are left out."], "values": {"plasma_frequency_eV": 8.21, "rms_fermi_velocity_1e5_m_per_s": 12.6, "resistivity_times_mean_free_path_1e-16_ohm_m2": 9.43, "lowest_plasma_frequency_eV": 8.2, "highest_plasma_frequency_eV": 8.21, "resistivity_times_mean_free_path_along_best_axis_1e-16_ohm_m2": 9.34, "resistivity_times_mean_free_path_along_worst_axis_1e-16_ohm_m2": 9.61}, "structure": {"cell": {"a": 3.187, "c": 6.54}, "sites": [["Mg", "2g", 0, 0, 0.2329], ["Cu", "1c", 0.5, 0.5, 0], ["Ag", "1d", 0.5, 0.5, 0.5]], "relaxed_in": "r²SCAN", "starting_structure": "a calculated one, made by putting other elements into a structure from the Materials Project or the Crystallography Open Database and relaxing it with the learned potential PET-OMat"}, "ground_state": {"method": "r²SCAN", "program": "dft", "energy_above_hull_meV_per_atom": 30, "magnetic_order": "none"}, "notes_on_the_results": {"notes": ["The plasma frequency is 8.21 eV in the ab plane and 8.20 along c, with a root mean square of 8.21. On their own k-mesh, these sums have 0.27 states per eV and atom at the Fermi level.", "The resistivity times λ is 9.34 × 10⁻¹⁶ Ω m² in the ab plane and 9.61 along c, with a harmonic mean of 9.43."]}, "run_times": {"this_property": ["r²SCAN single point with band energies, 3 runs (4 atoms, 648 k-points): from 8 s (bands at 108 k-points) to 17 s (bands at 288 k-points) on 4 vCPUs (AMD EPYC), summing to 34 s.", "BoltzTraP2, band interpolation and Boltzmann transport, 2 runs (4 atoms, 5 bands): 11 s (288 irreducible k-points) and 15 s (108 irreducible k-points) on 4 vCPUs (AMD EPYC).", "Together these used 4.0 vCPU-minutes."]}}